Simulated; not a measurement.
{"material": "amorphous Nb₀.₉Ta₀.₁O₂.₅ on GaN", "family": "amorphous insulators on GaN and silicon carbide", "design": {"channel": "GaN", "host": "Nb", "guest": "Ta", "share": 0.1, "nitrogen": 0}, "what": "one periodic stack of amorphous Nb₀.₉Ta₀.₁O₂.₅ and GaN(0001), with two interfaces", "formula": "Ga120Nb27Ta3H18N120O84", "method": "Quenched from the melt with the learned potential PET-MAD, and partly relaxed in r²SCAN with the channel's inner planes held. The barriers use this stack's line-up, HSE06 edges for the channel, and dielectric-dependent PBE0 edges for the vibrating glass. The channel is two mirrored halves, whose backs are capped with hydrogen and face each other across a gap.", "check_against_measurements": {"summary": "Barriers for holes were compared with 18 photoemission values from three groups, mostly of simple oxides on GaN. A change of insulator within one group's values was 0.63 eV off, against 1.03 eV for predicting no change, but among the metal oxides alone it was hardly better than predicting no change. Barriers for electrons failed the same check (1.6 eV off, no better than no change), and oxynitrides, the interface's own dipole and the other properties are unchecked.", "properties": {"barrier for holes": {"bar": "missed, with an error in a change of 0.63 eV, where 0.5 was allowed and predicting no change gives 1.03", "least_change_taken_as_resolved": "0.65 eV"}}, "failed": {"barrier for electrons": "an error in a change of 1.63 eV, against a bar of 0.50 and 1.60 for predicting no change"}}, "known_limit": "Against 12 measured cases on GaN and SiC, ten of this method's conduction edges were within about 0.8 eV, as often high as low. MgO's was about 3 eV too low, and that of an oxide of Al and Ti 1.5 eV too high. So a change in the barrier for electrons between insulators was no better than predicting none.", "caveats": ["By our own rule, a cell is partly crystallised if its cations' strongest Bragg peak is over half a perfect crystal's. Glassy ones have 0.15 to 0.4 of it, and some lie between.", "The hybrid's gaps of these glasses can miss those of real films by about 2 eV either way. Silica's is 9.9 eV against a measured 8.9 (Afanas'ev and Stesmans, 2000), and MgO's barriers on GaN are 2.3 eV for holes and 0.1 for electrons, against a measured 1.2 and 2.8 (Supardan and colleagues, 2019)."], "quench_ps": 13.8, "partly_crystallised": false, "strongest_bragg_peak_of_the_cations": 0.472, "barriers_ev": {"electrons": 1.134, "holes": 1.054}, "r2scan_gap_at_one_k_point_ev": 2.043, "largest_force_left_ev_angstrom": 0.089, "structure_from_learned_potential": {"lattice_angstrom": [[9.567, 5.524, 0.0], [-9.567, 5.524, 0.0], [0.0, 0.0, 52.217]], "sites_fractional": [["Ga", 0.0009, 0.5008, 0.5382], ["Ga", 0.1627, 0.8325, 0.5361], ["Ga", 0.9993, 0.0021, 0.5348], ["Ga", 0.1693, 0.3332, 0.5368], ["Ga", 0.3361, 0.667, 0.5406], ["Ga", 0.3315, 0.163, 0.5374], ["Ga", 0.5037, 0.5008, 0.5372], ["Ga", 0.6667, 0.8334, 0.5355], ["Ga", 0.4957, 0.9977, 0.5364], ["Ga", 0.666, 0.3336, 0.5385], ["Ga", 0.8332, 0.6671, 0.5351], ["Ga", 0.8331, 0.1679, 0.5387], ["N", 0.1689, 0.666, 0.5266], ["N", 0.3299, 0.9982, 0.5241], ["N", 0.1678, 0.1665, 0.5243], ["N", 0.3363, 0.5026, 0.5261], ["N", 0.4979, 0.8314, 0.5255], ["N", 0.4991, 0.3307, 0.5259], ["N", 0.6669, 0.6673, 0.5236], ["N", 0.8321, 0.0034, 0.5251], ["N", 0.6651, 0.1658, 0.526], ["N", 0.8334, 0.4988, 0.5253], ["N", 0.9988, 0.8347, 0.5236], ["N", 0.0013, 0.3336, 0.5259], ["Ga", 0.1675, 0.6662, 0.4883], ["Ga", 0.3328, 0.0001, 0.4872], ["Ga", 0.1675, 0.167, 0.4872], ["Ga", 0.3342, 0.5012, 0.4882], ["Ga", 0.4988, 0.8324, 0.4878], ["Ga", 0.5001, 0.3329, 0.488], ["Ga", 0.6666, 0.6665, 0.4869], ["Ga", 0.8329, 0.0009, 0.4874], ["Ga", 0.6667, 0.1667, 0.4881], ["Ga", 0.8334, 0.4994, 0.4877], ["Ga", 0.0001, 0.8335, 0.4867], ["Ga", 0.0001, 0.3332, 0.488], ["N", 0.0, 0.5, 0.4753], ["N", 0.1667, 0.8333, 0.4753], ["N", 0.0, 0.0, 0.4753], ["N", 0.1667, 0.3333, 0.4753], ["N", 0.3333, 0.6667, 0.4753], ["N", 0.3333, 0.1667, 0.4753], ["N", 0.5, 0.5, 0.4753], ["N", 0.6667, 0.8333, 0.4753], ["N", 0.5, 0.0, 0.4753], ["N", 0.6667, 0.3333, 0.4753], ["N", 0.8333, 0.6667, 0.4753], ["N", 0.8333, 0.1667, 0.4753], ["Ga", 0.0, 0.5, 0.4379], ["Ga", 0.1667, 0.8333, 0.4379], ["Ga", 0.0, 0.0, 0.4379], ["Ga", 0.1667, 0.3333, 0.4379], ["Ga", 0.3333, 0.6667, 0.4379], ["Ga", 0.3333, 0.1667, 0.4379], ["Ga", 0.5, 0.5, 0.4379], ["Ga", 0.6667, 0.8333, 0.4379], ["Ga", 0.5, 0.0, 0.4379], ["Ga", 0.6667, 0.3333, 0.4379], ["Ga", 0.8333, 0.6667, 0.4379], ["Ga", 0.8333, 0.1667, 0.4379], ["N", 0.1667, 0.6667, 0.4256], ["N", 0.3333, 1.0, 0.4256], ["N", 0.1667, 0.1667, 0.4256], ["N", 0.3333, 0.5, 0.4256], ["N", 0.5, 0.8333, 0.4256], ["N", 0.5, 0.3333, 0.4256], ["N", 0.6667, 0.6667, 0.4256], ["N", 0.8333, 1.0, 0.4256], ["N", 0.6667, 0.1667, 0.4256], ["N", 0.8333, 0.5, 0.4256], ["N", 0.0, 0.8333, 0.4256], ["N", 1.0, 0.3333, 0.4256], ["Ga", 0.1667, 0.6667, 0.3881], ["Ga", 0.3333, 1.0, 0.3881], ["Ga", 0.1667, 0.1667, 0.3881], ["Ga", 0.3333, 0.5, 0.3881], ["Ga", 0.5, 0.8333, 0.3881], ["Ga", 0.5, 0.3333, 0.3881], ["Ga", 0.6667, 0.6667, 0.3881], ["Ga", 0.8333, 1.0, 0.3881], ["Ga", 0.6667, 0.1667, 0.3881], ["Ga", 0.8333, 0.5, 0.3881], ["Ga", 0.0, 0.8333, 0.3881], ["Ga", 1.0, 0.3333, 0.3881], ["N", 0.0, 0.5, 0.3759], ["N", 0.1667, 0.8333, 0.3759], ["N", 0.0, 0.0, 0.3759], ["N", 0.1667, 0.3333, 0.3759], ["N", 0.3333, 0.6667, 0.3759], ["N", 0.3333, 0.1667, 0.3759], ["N", 0.5, 0.5, 0.3759], ["N", 0.6667, 0.8333, 0.3759], ["N", 0.5, 0.0, 0.3759], ["N", 0.6667, 0.3333, 0.3759], ["N", 0.8333, 0.6667, 0.3759], ["N", 0.8333, 0.1667, 0.3759], ["Ga", 0.0, 0.5, 0.3384], ["Ga", 0.1667, 0.8333, 0.3384], ["Ga", 0.0, 0.0, 0.3384], ["Ga", 0.1667, 0.3333, 0.3384], ["Ga", 0.3333, 0.6667, 0.3384], ["Ga", 0.3333, 0.1667, 0.3384], ["Ga", 0.5, 0.5, 0.3384], ["Ga", 0.6667, 0.8333, 0.3384], ["Ga", 0.5, 0.0, 0.3384], ["Ga", 0.6667, 0.3333, 0.3384], ["Ga", 0.8333, 0.6667, 0.3384], ["Ga", 0.8333, 0.1667, 0.3384], ["N", 0.1667, 0.6667, 0.3261], ["N", 0.3333, 1.0, 0.3261], ["N", 0.1667, 0.1667, 0.3261], ["N", 0.3333, 0.5, 0.3261], ["N", 0.5, 0.8333, 0.3261], ["N", 0.5, 0.3333, 0.3261], ["N", 0.6667, 0.6667, 0.3261], ["N", 0.8333, 1.0, 0.3261], ["N", 0.6667, 0.1667, 0.3261], ["N", 0.8333, 0.5, 0.3261], ["N", 0.0, 0.8333, 0.3261], ["N", 1.0, 0.3333, 0.3261], ["H", 0.3333, 1.0, 0.3066], ["H", 0.1667, 0.1667, 0.3066], ["H", 0.3333, 0.5, 0.3066], ["H", 0.5, 0.8333, 0.3066], ["H", 0.6667, 0.6667, 0.3066], ["H", 0.6667, 0.1667, 0.3066], ["H", 0.8333, 0.5, 0.3066], ["H", 0.0, 0.8333, 0.3066], ["H", 1.0, 0.3333, 0.3066], ["Ga", 0.001, 0.5015, 0.0], ["Ga", 0.1655, 0.8333, 0.0006], ["Ga", 0.9969, 0.999, 0.9999], ["Ga", 0.167, 0.3373, 0.0014], ["Ga", 0.333, 0.6688, 0.9996], ["Ga", 0.3313, 0.1703, 0.9999], ["Ga", 0.5033, 0.5015, 0.999], ["Ga", 0.6656, 0.8366, 0.0004], ["Ga", 0.4983, 0.0012, 0.0001], ["Ga", 0.6679, 0.3362, 0.9986], ["Ga", 0.8376, 0.6695, 0.0006], ["Ga", 0.8322, 0.1702, 0.0], ["N", 0.1669, 0.6673, 0.0128], ["N", 0.3309, 0.0031, 0.0119], ["N", 0.1625, 0.1669, 0.0122], ["N", 0.3386, 0.5042, 0.0121], ["N", 0.4985, 0.834, 0.0124], ["N", 0.5013, 0.3343, 0.0118], ["N", 0.6688, 0.6694, 0.0117], ["N", 0.8324, 0.004, 0.0123], ["N", 0.664, 0.1688, 0.0119], ["N", 0.8338, 0.5006, 0.0123], ["N", 0.0009, 0.8356, 0.0129], ["N", 0.9995, 0.3349, 0.0128], ["Ga", 0.1667, 0.6665, 0.0498], ["Ga", 0.333, 0.0006, 0.0494], ["Ga", 0.1659, 0.1663, 0.0496], ["Ga", 0.3349, 0.5013, 0.0495], ["Ga", 0.4996, 0.8332, 0.0496], ["Ga", 0.5007, 0.3336, 0.0493], ["Ga", 0.6669, 0.6668, 0.0493], ["Ga", 0.8335, 0.0009, 0.0496], ["Ga", 0.6663, 0.1673, 0.0493], ["Ga", 0.8334, 0.4997, 0.0495], ["Ga", 0.0002, 0.8336, 0.0499], ["Ga", 0.9998, 0.3336, 0.0498], ["N", 0.0, 0.5, 0.062], ["N", 0.1667, 0.8333, 0.062], ["N", 0.0, 0.0, 0.062], ["N", 0.1667, 0.3333, 0.062], ["N", 0.3333, 0.6667, 0.062], ["N", 0.3333, 0.1667, 0.062], ["N", 0.5, 0.5, 0.062], ["N", 0.6667, 0.8333, 0.062], ["N", 0.5, 0.0, 0.062], ["N", 0.6667, 0.3333, 0.062], ["N", 0.8333, 0.6667, 0.062], ["N", 0.8333, 0.1667, 0.062], ["Ga", 0.0, 0.5, 0.0995], ["Ga", 0.1667, 0.8333, 0.0995], ["Ga", 0.0, 0.0, 0.0995], ["Ga", 0.1667, 0.3333, 0.0995], ["Ga", 0.3333, 0.6667, 0.0995], ["Ga", 0.3333, 0.1667, 0.0995], ["Ga", 0.5, 0.5, 0.0995], ["Ga", 0.6667, 0.8333, 0.0995], ["Ga", 0.5, 0.0, 0.0995], ["Ga", 0.6667, 0.3333, 0.0995], ["Ga", 0.8333, 0.6667, 0.0995], ["Ga", 0.8333, 0.1667, 0.0995], ["N", 0.1667, 0.6667, 0.1117], ["N", 0.3333, 1.0, 0.1117], ["N", 0.1667, 0.1667, 0.1117], ["N", 0.3333, 0.5, 0.1117], ["N", 0.5, 0.8333, 0.1117], ["N", 0.5, 0.3333, 0.1117], ["N", 0.6667, 0.6667, 0.1117], ["N", 0.8333, 1.0, 0.1117], ["N", 0.6667, 0.1667, 0.1117], ["N", 0.8333, 0.5, 0.1117], ["N", 0.0, 0.8333, 0.1117], ["N", 1.0, 0.3333, 0.1117], ["Ga", 0.1667, 0.6667, 0.1492], ["Ga", 0.3333, 1.0, 0.1492], ["Ga", 0.1667, 0.1667, 0.1492], ["Ga", 0.3333, 0.5, 0.1492], ["Ga", 0.5, 0.8333, 0.1492], ["Ga", 0.5, 0.3333, 0.1492], ["Ga", 0.6667, 0.6667, 0.1492], ["Ga", 0.8333, 1.0, 0.1492], ["Ga", 0.6667, 0.1667, 0.1492], ["Ga", 0.8333, 0.5, 0.1492], ["Ga", 0.0, 0.8333, 0.1492], ["Ga", 1.0, 0.3333, 0.1492], ["N", 0.0, 0.5, 0.1615], ["N", 0.1667, 0.8333, 0.1615], ["N", 0.0, 0.0, 0.1615], ["N", 0.1667, 0.3333, 0.1615], ["N", 0.3333, 0.6667, 0.1615], ["N", 0.3333, 0.1667, 0.1615], ["N", 0.5, 0.5, 0.1615], ["N", 0.6667, 0.8333, 0.1615], ["N", 0.5, 0.0, 0.1615], ["N", 0.6667, 0.3333, 0.1615], ["N", 0.8333, 0.6667, 0.1615], ["N", 0.8333, 0.1667, 0.1615], ["Ga", 0.0, 0.5, 0.199], ["Ga", 0.1667, 0.8333, 0.199], ["Ga", 0.0, 0.0, 0.199], ["Ga", 0.1667, 0.3333, 0.199], ["Ga", 0.3333, 0.6667, 0.199], ["Ga", 0.3333, 0.1667, 0.199], ["Ga", 0.5, 0.5, 0.199], ["Ga", 0.6667, 0.8333, 0.199], ["Ga", 0.5, 0.0, 0.199], ["Ga", 0.6667, 0.3333, 0.199], ["Ga", 0.8333, 0.6667, 0.199], ["Ga", 0.8333, 0.1667, 0.199], ["N", 0.1667, 0.6667, 0.2112], ["N", 0.3333, 1.0, 0.2112], ["N", 0.1667, 0.1667, 0.2112], ["N", 0.3333, 0.5, 0.2112], ["N", 0.5, 0.8333, 0.2112], ["N", 0.5, 0.3333, 0.2112], ["N", 0.6667, 0.6667, 0.2112], ["N", 0.8333, 1.0, 0.2112], ["N", 0.6667, 0.1667, 0.2112], ["N", 0.8333, 0.5, 0.2112], ["N", 0.0, 0.8333, 0.2112], ["N", 1.0, 0.3333, 0.2112], ["H", 0.3333, 1.0, 0.2307], ["H", 0.1667, 0.1667, 0.2307], ["H", 0.3333, 0.5, 0.2307], ["H", 0.5, 0.8333, 0.2307], ["H", 0.6667, 0.6667, 0.2307], ["H", 0.6667, 0.1667, 0.2307], ["H", 0.8333, 0.5, 0.2307], ["H", 0.0, 0.8333, 0.2307], ["H", 1.0, 0.3333, 0.2307], ["O", 0.3169, 0.2121, 0.9103], ["Nb", 0.2778, 0.2949, 0.9398], ["O", 0.8239, 0.1994, 0.9654], ["O", 0.6994, 0.3743, 0.6715], ["Nb", 0.6724, 0.1545, 0.8754], ["O", 0.6922, 0.3642, 0.9627], ["O", 0.4731, 0.8387, 0.9195], ["Nb", 0.3204, 0.9702, 0.7423], ["O", 0.8331, 0.7847, 0.6128], ["O", 0.2409, 0.5497, 0.7029], ["O", 0.0587, 0.0432, 0.8862], ["O", 0.1506, 0.9927, 0.6097], ["Nb", 0.6371, 0.1117, 0.8063], ["O", 0.1491, 0.811, 0.9654], ["O", 0.2115, 0.0331, 0.7152], ["O", 0.5183, 0.6508, 0.614], ["O", 0.8459, 0.1505, 0.8787], ["Nb", 0.2093, 0.9982, 0.8954], ["O", 0.5623, 0.4131, 0.9142], ["O", 0.437, 0.0648, 0.6208], ["O", 0.3226, 0.6783, 0.8539], ["O", 0.1873, 0.3769, 0.9668], ["Nb", 0.5708, 0.2973, 0.7657], ["Ta", 0.6735, 0.5171, 0.9409], ["O", 0.8511, 0.5173, 0.927], ["O", 0.1994, 0.2365, 0.6701], ["O", 0.4892, 0.061, 0.7191], ["Nb", 0.3176, 0.9663, 0.5941], ["O", 0.5063, 0.9822, 0.8711], ["O", 0.5275, 0.4942, 0.9637], ["O", 0.668, 0.8211, 0.5711], ["Nb", 0.2358, 0.465, 0.8525], ["O", 0.1334, 0.3257, 0.8792], ["O", 0.5274, 0.4168, 0.7853], ["O", 0.0042, 0.3647, 0.9237], ["O", 0.2381, 0.5171, 0.6302], ["Ta", 0.4248, 0.9566, 0.6518], ["O", 0.4523, 0.9634, 0.8216], ["O", 0.4017, 0.1792, 0.7516], ["O", 0.2589, 0.7912, 0.6109], ["O", 0.985, 0.4851, 0.574], ["Nb", 0.1727, 0.5076, 0.9417], ["O", 0.4767, 0.1732, 0.7989], ["O", 0.0895, 0.4381, 0.8369], ["O", 0.0028, 0.5609, 0.68], ["O", 0.3112, 0.9744, 0.9213], ["O", 0.2241, 0.7868, 0.7262], ["Nb", 0.4604, 0.3162, 0.8817], ["Nb", 0.4032, 0.3078, 0.8139], ["O", 0.0534, 0.1906, 0.6181], ["Nb", 0.2046, 0.1999, 0.5956], ["O", 0.2072, 0.8531, 0.8751], ["Nb", 0.3368, 0.8519, 0.851], ["Nb", 0.3628, 0.8526, 0.9408], ["O", 0.0318, 0.8326, 0.9182], ["O", 0.8518, 0.6669, 0.9649], ["O", 0.7166, 0.2059, 0.9153], ["O", 0.3141, 0.1368, 0.5732], ["Ta", 0.3578, 0.6819, 0.6121], ["O", 0.0078, 0.4995, 0.9645], ["Nb", 0.1538, 0.3222, 0.6434], ["Nb", 0.6586, 0.6823, 0.5911], ["O", 0.3441, 0.6603, 0.5763], ["Nb", 0.2783, 0.1322, 0.6858], ["O", 0.3348, 0.1214, 0.8698], ["Nb", 0.6191, 0.2297, 0.702], ["Nb", 0.8253, 0.3202, 0.9408], ["O", 0.5064, 0.3399, 0.8417], ["Nb", 0.9867, 0.8605, 0.5902], ["O", 0.3092, 0.7903, 0.6723], ["O", 0.8451, 0.6973, 0.5701], ["O", 0.6889, 0.3384, 0.5742], ["O", 0.2994, 0.4716, 0.9245], ["O", 0.3184, 0.3174, 0.6193], ["O", 0.1634, 0.667, 0.9259], ["O", 0.808, 0.2622, 0.6955], ["O", 0.7058, 0.2574, 0.7793], ["O", 0.203, 0.84, 0.8243], ["O", 0.0969, 0.1858, 0.9307], ["Nb", 0.9989, 0.1643, 0.8971], ["O", 0.3106, 0.4061, 0.8243], ["O", 0.834, 0.1889, 0.5744], ["O", 0.3138, 0.2029, 0.9657], ["O", 0.711, 0.184, 0.8394], ["O", 0.6597, 0.3446, 0.7314], ["O", 0.0072, 0.3195, 0.6592], ["O", 0.4444, 0.973, 0.5706], ["O", 0.996, 0.0059, 0.5713], ["Nb", 0.8117, 0.8768, 0.943], ["O", 0.1937, 0.314, 0.5711], ["O", 0.6711, 0.8501, 0.9652], ["O", 0.1338, 0.8377, 0.5714], ["O", 0.726, 0.6955, 0.9265], ["O", 0.5578, 0.5231, 0.5712], ["O", 0.4759, 0.9802, 0.9657], ["O", 0.8402, 0.0065, 0.9189], ["O", 0.3128, 0.6724, 0.964], ["O", 0.8454, 0.3621, 0.6272], ["O", 0.6995, 0.0072, 0.7959], ["Nb", 0.8681, 0.3853, 0.667], ["O", 0.4815, 0.8437, 0.6327], ["O", 0.2818, 0.0099, 0.6623], ["Nb", 0.2914, 0.9831, 0.7996], ["Nb", 0.0122, 0.6979, 0.9405], ["O", 0.4599, 0.2584, 0.6918], ["O", 0.5688, 0.0805, 0.6706], ["O", 0.4136, 0.9579, 0.7708], ["O", 0.6309, 0.2957, 0.8776], ["Nb", 0.8368, 0.3395, 0.591], ["O", 0.1809, 0.9355, 0.7698], ["Nb", 0.1873, 0.6679, 0.697], ["O", 0.4089, 0.441, 0.8739], ["O", 0.9631, 0.9622, 0.9655], ["O", 0.2454, 0.1203, 0.8122]]}, "structure_after_r2scan": {"lattice_angstrom": [[9.567, 5.524, 0.0], [-9.567, 5.524, 0.0], [0.0, 0.0, 52.217]], "sites_fractional": [["Ga", 0.0006, 0.4997, 0.5382], ["Ga", 0.1626, 0.8318, 0.5364], ["Ga", 0.9995, 0.0014, 0.5353], ["Ga", 0.1698, 0.3328, 0.5371], ["Ga", 0.3357, 0.6665, 0.5404], ["Ga", 0.3316, 0.1627, 0.5375], ["Ga", 0.5048, 0.5007, 0.5374], ["Ga", 0.6666, 0.8325, 0.5359], ["Ga", 0.4961, 0.9973, 0.5363], ["Ga", 0.6662, 0.3331, 0.5384], ["Ga", 0.8336, 0.6672, 0.5355], ["Ga", 0.8331, 0.167, 0.5385], ["N", 0.1686, 0.6656, 0.5265], ["N", 0.3297, 0.9975, 0.5242], ["N", 0.1678, 0.166, 0.5244], ["N", 0.3369, 0.5022, 0.5261], ["N", 0.4983, 0.831, 0.5255], ["N", 0.4992, 0.3303, 0.5258], ["N", 0.6676, 0.6675, 0.5237], ["N", 0.8324, 0.0022, 0.5252], ["N", 0.6654, 0.1654, 0.5257], ["N", 0.8336, 0.4989, 0.5253], ["N", 0.9995, 0.8349, 0.5237], ["N", 0.0018, 0.3331, 0.5258], ["Ga", 0.1674, 0.6663, 0.4883], ["Ga", 0.3326, 1.0, 0.4873], ["Ga", 0.1674, 0.1669, 0.4873], ["Ga", 0.3342, 0.5011, 0.4883], ["Ga", 0.499, 0.8323, 0.4879], ["Ga", 0.5, 0.3329, 0.488], ["Ga", 0.6667, 0.6667, 0.487], ["Ga", 0.833, 0.0007, 0.4875], ["Ga", 0.6667, 0.1667, 0.4881], ["Ga", 0.8334, 0.4995, 0.4878], ["Ga", 0.0001, 0.8336, 0.4869], ["Ga", 0.0003, 0.3333, 0.4881], ["N", 0.0, 0.5, 0.4753], ["N", 0.1667, 0.8333, 0.4753], ["N", 0.0, 0.0, 0.4753], ["N", 0.1667, 0.3333, 0.4753], ["N", 0.3333, 0.6667, 0.4753], ["N", 0.3333, 0.1667, 0.4753], ["N", 0.5, 0.5, 0.4753], ["N", 0.6667, 0.8333, 0.4753], ["N", 0.5, 0.0, 0.4753], ["N", 0.6667, 0.3333, 0.4753], ["N", 0.8333, 0.6667, 0.4753], ["N", 0.8333, 0.1667, 0.4753], ["Ga", 0.0, 0.5, 0.4379], ["Ga", 0.1667, 0.8333, 0.4379], ["Ga", 0.0, 0.0, 0.4379], ["Ga", 0.1667, 0.3333, 0.4379], ["Ga", 0.3333, 0.6667, 0.4379], ["Ga", 0.3333, 0.1667, 0.4379], ["Ga", 0.5, 0.5, 0.4379], ["Ga", 0.6667, 0.8333, 0.4379], ["Ga", 0.5, 0.0, 0.4379], ["Ga", 0.6667, 0.3333, 0.4379], ["Ga", 0.8333, 0.6667, 0.4379], ["Ga", 0.8333, 0.1667, 0.4379], ["N", 0.1667, 0.6667, 0.4256], ["N", 0.3333, 1.0, 0.4256], ["N", 0.1667, 0.1667, 0.4256], ["N", 0.3333, 0.5, 0.4256], ["N", 0.5, 0.8333, 0.4256], ["N", 0.5, 0.3333, 0.4256], ["N", 0.6667, 0.6667, 0.4256], ["N", 0.8333, 1.0, 0.4256], ["N", 0.6667, 0.1667, 0.4256], ["N", 0.8333, 0.5, 0.4256], ["N", 0.0, 0.8333, 0.4256], ["N", 1.0, 0.3333, 0.4256], ["Ga", 0.1667, 0.6667, 0.3881], ["Ga", 0.3333, 1.0, 0.3881], ["Ga", 0.1667, 0.1667, 0.3881], ["Ga", 0.3333, 0.5, 0.3881], ["Ga", 0.5, 0.8333, 0.3881], ["Ga", 0.5, 0.3333, 0.3881], ["Ga", 0.6667, 0.6667, 0.3881], ["Ga", 0.8333, 1.0, 0.3881], ["Ga", 0.6667, 0.1667, 0.3881], ["Ga", 0.8333, 0.5, 0.3881], ["Ga", 0.0, 0.8333, 0.3881], ["Ga", 1.0, 0.3333, 0.3881], ["N", 0.0, 0.5, 0.3759], ["N", 0.1667, 0.8333, 0.3759], ["N", 0.0, 0.0, 0.3759], ["N", 0.1667, 0.3333, 0.3759], ["N", 0.3333, 0.6667, 0.3759], ["N", 0.3333, 0.1667, 0.3759], ["N", 0.5, 0.5, 0.3759], ["N", 0.6667, 0.8333, 0.3759], ["N", 0.5, 0.0, 0.3759], ["N", 0.6667, 0.3333, 0.3759], ["N", 0.8333, 0.6667, 0.3759], ["N", 0.8333, 0.1667, 0.3759], ["Ga", 0.0, 0.5, 0.3384], ["Ga", 0.1667, 0.8333, 0.3384], ["Ga", 0.0, 0.0, 0.3384], ["Ga", 0.1667, 0.3333, 0.3384], ["Ga", 0.3333, 0.6667, 0.3384], ["Ga", 0.3333, 0.1667, 0.3384], ["Ga", 0.5, 0.5, 0.3384], ["Ga", 0.6667, 0.8333, 0.3384], ["Ga", 0.5, 0.0, 0.3384], ["Ga", 0.6667, 0.3333, 0.3384], ["Ga", 0.8333, 0.6667, 0.3384], ["Ga", 0.8333, 0.1667, 0.3384], ["N", 0.1667, 0.6667, 0.3261], ["N", 0.3333, 1.0, 0.3261], ["N", 0.1667, 0.1667, 0.3261], ["N", 0.3333, 0.5, 0.3261], ["N", 0.5, 0.8333, 0.3261], ["N", 0.5, 0.3333, 0.3261], ["N", 0.6667, 0.6667, 0.3261], ["N", 0.8333, 1.0, 0.3261], ["N", 0.6667, 0.1667, 0.3261], ["N", 0.8333, 0.5, 0.3261], ["N", 0.0, 0.8333, 0.3261], ["N", 1.0, 0.3333, 0.3261], ["H", 0.3333, 1.0, 0.3066], ["H", 0.1667, 0.1667, 0.3066], ["H", 0.3333, 0.5, 0.3066], ["H", 0.5, 0.8333, 0.3066], ["H", 0.6667, 0.6667, 0.3066], ["H", 0.6667, 0.1667, 0.3066], ["H", 0.8333, 0.5, 0.3066], ["H", 0.0, 0.8333, 0.3066], ["H", 1.0, 0.3333, 0.3066], ["Ga", 0.0011, 0.5005, 0.9998], ["Ga", 0.1647, 0.8315, 0.0005], ["Ga", 0.9975, 0.9971, 0.9998], ["Ga", 0.1676, 0.3353, 0.001], ["Ga", 0.3328, 0.6665, 0.9998], ["Ga", 0.332, 0.1704, 0.9991], ["Ga", 0.5045, 0.5015, 1.0], ["Ga", 0.667, 0.835, 0.0005], ["Ga", 0.4977, 0.9988, 0.9999], ["Ga", 0.6673, 0.3343, 0.9988], ["Ga", 0.8368, 0.6679, 0.0001], ["Ga", 0.8326, 0.169, 0.0005], ["N", 0.1673, 0.6661, 0.0127], ["N", 0.3308, 0.0024, 0.0114], ["N", 0.1638, 0.1658, 0.0118], ["N", 0.338, 0.5023, 0.0121], ["N", 0.4993, 0.8323, 0.0122], ["N", 0.501, 0.3329, 0.0119], ["N", 0.6701, 0.6688, 0.0122], ["N", 0.8335, 0.0029, 0.0122], ["N", 0.6634, 0.1667, 0.0119], ["N", 0.8338, 0.4996, 0.0121], ["N", 0.0004, 0.8334, 0.0129], ["N", 0.0009, 0.3347, 0.0126], ["Ga", 0.1666, 0.6663, 0.0497], ["Ga", 0.3329, 0.0006, 0.0492], ["Ga", 0.1661, 0.1662, 0.0494], ["Ga", 0.3345, 0.5009, 0.0495], ["Ga", 0.4998, 0.833, 0.0495], ["Ga", 0.5005, 0.3331, 0.0493], ["Ga", 0.6674, 0.6669, 0.0495], ["Ga", 0.8336, 0.0006, 0.0495], ["Ga", 0.6659, 0.167, 0.0493], ["Ga", 0.8334, 0.4999, 0.0494], ["Ga", 0.9999, 0.8332, 0.0498], ["Ga", 0.0001, 0.3338, 0.0497], ["N", 0.0, 0.5, 0.062], ["N", 0.1667, 0.8333, 0.062], ["N", 0.0, 0.0, 0.062], ["N", 0.1667, 0.3333, 0.062], ["N", 0.3333, 0.6667, 0.062], ["N", 0.3333, 0.1667, 0.062], ["N", 0.5, 0.5, 0.062], ["N", 0.6667, 0.8333, 0.062], ["N", 0.5, 0.0, 0.062], ["N", 0.6667, 0.3333, 0.062], ["N", 0.8333, 0.6667, 0.062], ["N", 0.8333, 0.1667, 0.062], ["Ga", 0.0, 0.5, 0.0995], ["Ga", 0.1667, 0.8333, 0.0995], ["Ga", 0.0, 0.0, 0.0995], ["Ga", 0.1667, 0.3333, 0.0995], ["Ga", 0.3333, 0.6667, 0.0995], ["Ga", 0.3333, 0.1667, 0.0995], ["Ga", 0.5, 0.5, 0.0995], ["Ga", 0.6667, 0.8333, 0.0995], ["Ga", 0.5, 0.0, 0.0995], ["Ga", 0.6667, 0.3333, 0.0995], ["Ga", 0.8333, 0.6667, 0.0995], ["Ga", 0.8333, 0.1667, 0.0995], ["N", 0.1667, 0.6667, 0.1117], ["N", 0.3333, 1.0, 0.1117], ["N", 0.1667, 0.1667, 0.1117], ["N", 0.3333, 0.5, 0.1117], ["N", 0.5, 0.8333, 0.1117], ["N", 0.5, 0.3333, 0.1117], ["N", 0.6667, 0.6667, 0.1117], ["N", 0.8333, 1.0, 0.1117], ["N", 0.6667, 0.1667, 0.1117], ["N", 0.8333, 0.5, 0.1117], ["N", 0.0, 0.8333, 0.1117], ["N", 1.0, 0.3333, 0.1117], ["Ga", 0.1667, 0.6667, 0.1492], ["Ga", 0.3333, 1.0, 0.1492], ["Ga", 0.1667, 0.1667, 0.1492], ["Ga", 0.3333, 0.5, 0.1492], ["Ga", 0.5, 0.8333, 0.1492], ["Ga", 0.5, 0.3333, 0.1492], ["Ga", 0.6667, 0.6667, 0.1492], ["Ga", 0.8333, 1.0, 0.1492], ["Ga", 0.6667, 0.1667, 0.1492], ["Ga", 0.8333, 0.5, 0.1492], ["Ga", 0.0, 0.8333, 0.1492], ["Ga", 1.0, 0.3333, 0.1492], ["N", 0.0, 0.5, 0.1615], ["N", 0.1667, 0.8333, 0.1615], ["N", 0.0, 0.0, 0.1615], ["N", 0.1667, 0.3333, 0.1615], ["N", 0.3333, 0.6667, 0.1615], ["N", 0.3333, 0.1667, 0.1615], ["N", 0.5, 0.5, 0.1615], ["N", 0.6667, 0.8333, 0.1615], ["N", 0.5, 0.0, 0.1615], ["N", 0.6667, 0.3333, 0.1615], ["N", 0.8333, 0.6667, 0.1615], ["N", 0.8333, 0.1667, 0.1615], ["Ga", 0.0, 0.5, 0.199], ["Ga", 0.1667, 0.8333, 0.199], ["Ga", 0.0, 0.0, 0.199], ["Ga", 0.1667, 0.3333, 0.199], ["Ga", 0.3333, 0.6667, 0.199], ["Ga", 0.3333, 0.1667, 0.199], ["Ga", 0.5, 0.5, 0.199], ["Ga", 0.6667, 0.8333, 0.199], ["Ga", 0.5, 0.0, 0.199], ["Ga", 0.6667, 0.3333, 0.199], ["Ga", 0.8333, 0.6667, 0.199], ["Ga", 0.8333, 0.1667, 0.199], ["N", 0.1667, 0.6667, 0.2112], ["N", 0.3333, 1.0, 0.2112], ["N", 0.1667, 0.1667, 0.2112], ["N", 0.3333, 0.5, 0.2112], ["N", 0.5, 0.8333, 0.2112], ["N", 0.5, 0.3333, 0.2112], ["N", 0.6667, 0.6667, 0.2112], ["N", 0.8333, 1.0, 0.2112], ["N", 0.6667, 0.1667, 0.2112], ["N", 0.8333, 0.5, 0.2112], ["N", 0.0, 0.8333, 0.2112], ["N", 1.0, 0.3333, 0.2112], ["H", 0.3333, 1.0, 0.2307], ["H", 0.1667, 0.1667, 0.2307], ["H", 0.3333, 0.5, 0.2307], ["H", 0.5, 0.8333, 0.2307], ["H", 0.6667, 0.6667, 0.2307], ["H", 0.6667, 0.1667, 0.2307], ["H", 0.8333, 0.5, 0.2307], ["H", 0.0, 0.8333, 0.2307], ["H", 1.0, 0.3333, 0.2307], ["O", 0.3054, 0.1742, 0.909], ["Nb", 0.3021, 0.295, 0.9365], ["O", 0.8241, 0.1961, 0.966], ["O", 0.6987, 0.3716, 0.6712], ["Nb", 0.6682, 0.1371, 0.8768], ["O", 0.6878, 0.3571, 0.963], ["O", 0.478, 0.8237, 0.9206], ["Nb", 0.3234, 0.9487, 0.7406], ["O", 0.8359, 0.7817, 0.613], ["O", 0.2357, 0.5293, 0.6963], ["O", 0.0523, 0.0205, 0.8853], ["O", 0.1546, 0.9951, 0.6097], ["Nb", 0.6411, 0.1045, 0.8079], ["O", 0.141, 0.7996, 0.9656], ["O", 0.2126, 0.0119, 0.7135], ["O", 0.5184, 0.6454, 0.6135], ["O", 0.8369, 0.1301, 0.8803], ["Nb", 0.199, 0.9691, 0.8947], ["O", 0.5148, 0.3852, 0.9187], ["O", 0.4451, 0.0731, 0.6196], ["O", 0.3235, 0.6552, 0.8533], ["O", 0.186, 0.3673, 0.9662], ["Nb", 0.5703, 0.2769, 0.7649], ["Ta", 0.6635, 0.5053, 0.9406], ["O", 0.8396, 0.5045, 0.927], ["O", 0.2006, 0.2283, 0.6699], ["O", 0.4956, 0.0457, 0.7178], ["Nb", 0.3222, 0.9707, 0.5938], ["O", 0.5053, 0.9645, 0.8714], ["O", 0.5345, 0.4993, 0.9651], ["O", 0.6679, 0.8191, 0.5714], ["Nb", 0.2314, 0.4417, 0.8509], ["O", 0.1249, 0.3069, 0.8777], ["O", 0.5234, 0.3916, 0.7846], ["O", 0.0014, 0.3595, 0.9242], ["O", 0.2437, 0.5201, 0.6304], ["Ta", 0.4274, 0.951, 0.6493], ["O", 0.4561, 0.9495, 0.8219], ["O", 0.4013, 0.1548, 0.7505], ["O", 0.2652, 0.7988, 0.6122], ["O", 0.9837, 0.483, 0.5738], ["Nb", 0.1729, 0.4919, 0.9417], ["O", 0.4742, 0.147, 0.7969], ["O", 0.0887, 0.4196, 0.8347], ["O", 0.0026, 0.5589, 0.6777], ["O", 0.3054, 0.9494, 0.9201], ["O", 0.2344, 0.7686, 0.7231], ["Nb", 0.4458, 0.2822, 0.8806], ["Nb", 0.3964, 0.2793, 0.8127], ["O", 0.059, 0.1902, 0.6188], ["Nb", 0.2065, 0.2019, 0.596], ["O", 0.2063, 0.8271, 0.8741], ["Nb", 0.3378, 0.8292, 0.8506], ["Nb", 0.3633, 0.8371, 0.9407], ["O", 0.0253, 0.8145, 0.9181], ["O", 0.8466, 0.6663, 0.9641], ["O", 0.7123, 0.1922, 0.9164], ["O", 0.3153, 0.1368, 0.5731], ["Ta", 0.3622, 0.6828, 0.6116], ["O", 0.0026, 0.4974, 0.9642], ["Nb", 0.1602, 0.3237, 0.6444], ["Nb", 0.6619, 0.6811, 0.5912], ["O", 0.3416, 0.6606, 0.576], ["Nb", 0.2757, 0.117, 0.6848], ["O", 0.3214, 0.092, 0.8681], ["Nb", 0.6194, 0.2155, 0.701], ["Nb", 0.8226, 0.3125, 0.941], ["O", 0.4968, 0.3036, 0.8406], ["Nb", 0.9904, 0.8606, 0.5908], ["O", 0.3152, 0.7789, 0.6683], ["O", 0.8477, 0.6996, 0.5702], ["O", 0.6872, 0.3342, 0.5738], ["O", 0.306, 0.4698, 0.924], ["O", 0.3239, 0.3195, 0.6192], ["O", 0.1626, 0.6552, 0.9262], ["O", 0.8082, 0.2542, 0.6932], ["O", 0.7087, 0.2472, 0.7801], ["O", 0.2072, 0.8115, 0.8227], ["O", 0.1138, 0.1935, 0.928], ["Nb", 0.9988, 0.1443, 0.8969], ["O", 0.3041, 0.3753, 0.8235], ["O", 0.834, 0.1849, 0.574], ["O", 0.324, 0.2055, 0.9644], ["O", 0.7079, 0.1778, 0.8414], ["O", 0.6602, 0.3255, 0.7307], ["O", 0.0105, 0.3196, 0.6583], ["O", 0.447, 0.9733, 0.5703], ["O", 0.9972, 0.0044, 0.5716], ["Nb", 0.819, 0.859, 0.9435], ["O", 0.195, 0.3155, 0.5713], ["O", 0.6798, 0.8377, 0.9653], ["O", 0.1351, 0.8357, 0.5717], ["O", 0.719, 0.6789, 0.925], ["O", 0.5619, 0.5226, 0.571], ["O", 0.4716, 0.9672, 0.9657], ["O", 0.8506, 0.9939, 0.9202], ["O", 0.309, 0.6605, 0.9643], ["O", 0.8419, 0.3586, 0.6263], ["O", 0.7105, 0.0045, 0.7987], ["Nb", 0.8651, 0.3824, 0.6653], ["O", 0.4971, 0.8513, 0.6293], ["O", 0.2816, 0.9986, 0.6605], ["Nb", 0.2922, 0.9551, 0.7979], ["Nb", 0.0108, 0.6808, 0.9408], ["O", 0.4571, 0.2412, 0.6914], ["O", 0.5688, 0.0726, 0.6689], ["O", 0.4151, 0.9328, 0.7689], ["O", 0.6195, 0.278, 0.8809], ["Nb", 0.8355, 0.3353, 0.5904], ["O", 0.183, 0.9098, 0.7679], ["Nb", 0.1913, 0.6567, 0.6928], ["O", 0.4, 0.411, 0.8727], ["O", 0.9715, 0.9592, 0.9654], ["O", 0.2437, 0.0884, 0.8112]]}, "definitions": "The barrier for holes is the channel's valence edge less the insulator's, and that for electrons is the insulator's conduction edge less the channel's. By our own rule, the glass's valence edge passes over one filled level for every 20 anions, which in oxides usually puts it 0.2 to 0.7 eV under the highest, and with nitrogen can put it further. Its conduction edge passes over up to as many empty levels that are spread over fewer than ten atoms.", "run_times": ["r²SCAN and HSE06 on the channel's crystal (4 atoms): 11 s on 16 vCPUs (Intel Xeon).", "melt, quench and vibrations of the glass with PET-MAD, 6 runs (98 atoms): 1,240 to 1,916 s each on 4 vCPUs (AMD EPYC, Intel Xeon).", "r²SCAN relaxation of the glass in the DFT code, 6 runs (98 atoms): 309 to 720 s each on 16 vCPUs (AMD EPYC, Intel Xeon).", "levels of the glass in the DFT code, once with HSE06 and twice with dielectric-dependent PBE0, 6 runs (98 atoms): 319 to 548 s each on 16 vCPUs (AMD EPYC, Intel Xeon).", "melt and quench of the insulator on the channel with PET-MAD, 10 runs (282 atoms): 625 to 2,022 s each on 16 vCPUs (AMD EPYC, Intel Xeon).", "r²SCAN relaxation of the stack in the DFT code, 10 runs (372 atoms): 559 to 1,070 s each on 16 vCPUs (AMD EPYC, Intel Xeon)."]}